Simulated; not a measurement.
{"formula": "RbMnNpO6", "space_group": "P312", "property": "Mössbauer parameters", "of": {"nucleus": "237Np"}, "method": {"name": "r²SCAN", "program": "dft", "known_error": "In our tests its isomer shifts missed 6 measured ones by 6 mm/s on average, of a range of 92."}, "notes": ["The parameters are for atoms at rest. They are calculated with harder PAW data than usual. Velocities are for the γ ray of 59.54 keV. They are calculated without the U, on the structure and in the magnetic order that r²SCAN+U gave. The coupling is eQVzz, for the ground level's tabulated quadrupole moment Q of +3886 mb (Stone, IAEA, INDC(NDS)-0833, 2021).", "The isomer shift is against NpAl₂, from the density at the nucleus by a straight line that is fitted to the measured shifts of 6 sites. So few sites, of which only one is in a metal, make the known error itself unsure. The one of Np(VI) was missed by 16 mm/s when it was left out of the fit. We haven't compared this nucleus's calculated couplings with measured ones.", "Spin–orbit coupling is left out, which can move the gradients at and beside Np. In our tests it moved some heavy elements' by next to nothing, and Bi's in Bi₂Se₃ by over half.", "The gradients are those of the magnetic state, whose order, uneven filling of the orbitals or slight distortion can give a site a gradient or an asymmetry that the structure's symmetry forbids.", "The remaining notes are on the crystal's structure and ground state.", "In our tests on oxides, the gap in r²SCAN with a U missed measured ones by 0.5 eV on average, and was about as often too wide as too narrow.", "With spin–orbit coupling a gap in r²SCAN+U is usually too narrow, so it needn't be nearer the real one than the gap without.", "r²SCAN+U can choose the wrong magnetic order, or give one to a crystal that really has none."], "caution": "The crystal's structure or ground state is in some doubt; see the notes after the results.", "structure": {"cell": {"a": 5.249, "c": 6.304}, "sites": [["Rb", "1a", 0, 0, 0], ["Mn", "1d", "1/3", "2/3", 0.5], ["Np", "1f", "2/3", "1/3", 0.5], ["O", "6l", 0.0151, 0.385, 0.6678]], "relaxed_in": "r²SCAN+U (U = 1.7 eV on Mn and 1 eV on Np)", "starting_structure": "a calculated one from the Alexandria database"}, "values": {"sites": {"Np": {"isomer_shift_mm_per_s": -78, "quadrupole_coupling_mm_per_s": null}}}, "ground_state": {"method": "r²SCAN+U", "program": "dft", "energy_above_hull_meV_per_atom": 125, "magnetic_order": "ferromagnetic", "kind_of_order_is_decided_in_this_method": false}, "notes_on_the_results": {"notes": ["At Np the calculation gives a quadrupole coupling eQVzz of +83.41 mm/s, from Vzz = +42.6 along c and η = 0, with Vzz in 10²¹ V/m².", "No quadrupole coupling is given as a value, since the f shell may be partly filled, and this calculation can't be relied on for which of its orbitals are filled.", "No hyperfine field is given, since at Np it usually comes mostly from the 5f electrons' orbital moment, which needs spin–orbit coupling.", "The remaining notes are on the crystal's structure and ground state.", "The magnetic order is undecided, since the lowest states are too close to rank with confidence."]}, "run_times": {"this_property": ["r²SCAN single point, 2 runs (9 atoms, spin-polarised): 33 s (81 k-points) and 56 s (294 k-points) on 4 vCPUs (Intel Xeon).", "r²SCAN single point with electric field gradients (9 atoms, 294 k-points, spin-polarised, 800 eV cutoff): 2.9 min on 4 vCPUs (Intel Xeon).", "Together these used 17 vCPU-minutes."]}}